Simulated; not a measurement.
{"formula": "Tl2Sc2PaS6", "space_group": "C2/m", "property": "relaxed structure and formation energy", "method": {"name": "r²SCAN+rVV10", "program": "dft", "known_error": "On compounds of Pa to Cm in our tests, with or without rVV10, it missed over 50 measured formation enthalpies by 0.07 to 0.08 eV per atom and 147 volumes by 2.2% on average. Its competing phases and elements may have used any of our builds. Put on one zero, their energies agreed within 0.13 meV per atom in nine of ten, but about one magnetic run in fifty ended in another state."}, "notes": ["A learned potential took the relaxation's first steps, and DFT finished it. No distortion of lower symmetry was looked for, except any that an order of spins or orbitals brings, so the crystal may be unstable against one.", "The values with spin–orbit coupling rest on a further run, with no atom moved and the spins started along c. All the others leave it out. With Pa to Cm we haven't tested the coupling's effect on the formation energy against measurement, and it can differ much between functionals and between programs.", "The hull is built from a list of measured and predicted phases of these elements, in the same method. Most of those were relaxed by a learned potential and then loosely by DFT, which in a few left the potential's cell as it was.", "In our tests the cohesive energies of 22 transition metals missed by 0.4 eV per atom on average, and a compound carries its elements' errors in proportion.", "In our tests the cohesive energies of Th to Cm missed by up to 1 eV per atom.", "Without spin–orbit coupling, which lowers free atoms of Tl, Pb, Bi and Po, the cohesive energy is too high.", "A label such as S1 counts that element's sites, in the structure's order.", "Our list of phases has no other structure of this formula, so none was compared.", "Few compounds of Pa have been made, so a missing competing phase is likelier than usual.", "A partly filled 5f shell has several states in r²SCAN, and a calculation can end in one that is up to 0.1 eV per atom above the lowest, with another gap and another ranking of the magnetic orders.", "The moments on protactinium are the spins alone, without the orbital moment, which opposes the spin and is usually as large or larger. The real moments on protactinium, and their order, may be quite different, or they may vanish.", "Protactinium has no stable isotope, so this crystal is radioactive.", "Its two gaps alone don't show whether spin–orbit coupling has inverted the bands.", "With spin–orbit coupling a gap in r²SCAN+rVV10 is usually too narrow, unless the bands are inverted, so it needn't be nearer the real one than the gap without.", "r²SCAN+rVV10 can choose the wrong magnetic order, or give one to a crystal that really has none."], "caution": "Some of these results are doubtful; see the notes after them.", "values": {"formation_energy_eV_per_atom": -1.655, "energy_above_hull_meV_per_atom": 42, "cohesive_energy_eV_per_atom": 5.15, "band_gap_eV": 0.33, "gap_is_direct": false, "least_direct_gap_eV": 0.39, "density_g_per_cm3": 5.33, "volume_Å3_per_atom": 26.1, "magnetic_order": "ferromagnetic", "kind_of_order_is_decided_in_this_method": false, "net_moment_μB_per_formula_unit": 1.0, "formation_energy_with_spin_orbit_eV_per_atom": -1.626, "band_gap_with_spin_orbit_eV": 0.2, "dimensions_of_bonding": 3, "is_polar": false, "nearest_neighbours_Å": {"Sc–S": 2.6, "Pa–S": 2.72, "Tl–S": 3.16}, "neighbours": {"Tl": "6 S (2 at 3.16, 2 at 3.21 and 2 at 3.22 Å)", "Sc": "6 S (2 at 2.60 and 4 at 2.61 Å) [ScS₆ octahedron, angles 85 to 93°]", "Pa": "6 S at 2.72 Å [PaS₆ octahedron, angles 85 to 95°]", "S1": "2 Sc at 2.61 Å, 1 Pa at 2.72 Å and 2 Tl at 3.22 Å", "S2": "2 Sc at 2.60 and 2.61 Å, 1 Pa at 2.72 Å and 2 Tl at 3.16 and 3.21 Å"}, "shortest_distances_of_other_pairs_Å": {"Tl–Tl": 3.8, "Sc–Sc": 3.84, "Sc–Pa": 3.84}, "lowest_mixture_of_other_formulas": [{"formula": "TlScS2", "space_group": "P6_3/mmc", "share_of_atoms": 0.727, "formation_energy_eV_per_atom": -1.608, "structure_is_from": "the Materials Project"}, {"formula": "PaS2", "space_group": "P-62m", "share_of_atoms": 0.273, "formation_energy_eV_per_atom": -1.935, "structure_is_by_analogy": true}], "energy_above_that_mixture_meV_per_atom": 42}, "structure": {"cell": {"a": 6.638, "b": 11.555, "c": 7.799, "beta": 106.33}, "sites": [["Tl", "4g", 0, 0.1646, 0], ["Sc", "4h", 0, 0.3332, 0.5], ["Pa", "2c", 0, 0, 0.5], ["S", "4i", 0.2834, 0, 0.3077], ["S", "8j", 0.2348, 0.1734, 0.6918]], "relaxed_in": "r²SCAN+rVV10", "before_relaxation": {"source": "a calculated one from the Alexandria database", "space_group": "C2/m", "cell": {"a": 6.641, "b": 11.554, "c": 7.951, "beta": 106.4}, "sites": [["Tl", "4g", 0, 0.1669, 0], ["Sc", "4h", 0, 0.3332, 0.5], ["Pa", "2c", 0, 0, 0.5], ["S", "4i", 0.2773, 0, 0.3107], ["S", "8j", 0.2324, 0.1709, 0.6888]]}}, "notes_on_the_results": {"notes": ["Through its 6 S, Tl shares edges with 3 Tl, 4 Sc and 2 Pa, and corners with 4 Sc and 2 Pa. Through its 6 S, Sc shares edges with 4 Tl, 3 Sc and 3 Pa, and corners with 4 Tl. Through its 6 S, Pa shares edges with 4 Tl and 6 Sc, and corners with 4 Tl.", "The formation energy is relative to hcp Tl, hcp Sc (ferromagnetic in r²SCAN+rVV10, unlike the real metal; the moments lower that metal by about 40 meV per Sc atom), tetragonal Pa and orthorhombic S₈.", "The magnetic order is undecided, since the lowest states are too close to rank with confidence.", "The band gap is indirect, from the zone-boundary point k = (0, 0, 0.5) to a point near k = (0.23, 1, −0.34). Both edges of the gap belong to the majority spin. The least direct gap within one spin lies at a point near k = (0.23, 1, −0.34). r²SCAN puts the filled 5f levels of protactinium too high and the empty ones too low, so the real gap may be much wider than r²SCAN's. Here k is in the reciprocal axes of the conventional cell."]}, "run_times": {"relaxation_and_ground_state": ["The learned potential PET-MAD, first guess at the structure, which DFT may not use (11 atoms): 13 s on 4 vCPUs (AMD EPYC).", "r²SCAN+rVV10 single point, 2 runs (11 atoms): 18 s (80 k-points, light settings) and 24 s (40 k-points, spin-polarised) on 4 vCPUs (Intel Xeon).", "r²SCAN+rVV10 single point, 12 runs (spin-polarised): from 6 s (11 atoms, 80 k-points, light settings) to 50 s (22 atoms, 48 k-points, light settings) on 16 vCPUs, summing to 3.7 min.", "r²SCAN+rVV10 relaxation, 4 runs (spin-polarised): from 13 s (11 atoms, 80 k-points, 5 steps) to 21 s (11 atoms, 180 k-points, 2 steps) on 16 vCPUs, summing to 67 s.", "r²SCAN+rVV10 single point with band energies, 3 runs (11 atoms, 160 k-points, spin-polarised): from 11 s (bands at 34 k-points) to 34 s (bands at 116 k-points) on 16 vCPUs, summing to 63 s.", "r²SCAN+rVV10 single point with band energies (11 atoms, 48 k-points, bands at 18 k-points, spin-polarised): 19 s on 16 vCPUs (AMD EPYC).", "r²SCAN+rVV10+SOC single point with band energies, 2 runs (11 atoms, 48 k-points): 18 s (with a search for the band edges over many further k-points) and 46 s (bands at 18 k-points) on 16 vCPUs.", "Together these used 2.0 vCPU-hours."]}}